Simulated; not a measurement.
{"formula": "SrMg3SiN4", "space_group": "I4_1/a", "property": "relaxed structure and ground state", "method": {"name": "B3LYP", "program": "dft", "in_general": "The crystal is relaxed with density functional theory in a plane-wave PAW code, using B3LYP, a hybrid functional that was fitted to molecules, with a fifth of exact exchange, with spin. DFT starts from a learned potential's guess (PET-MAD or PET-OMat) where that lies near the starting structure, and from the starting structure too where the guess goes far. A few collinear magnetic orders are tried wherever a moment survives, and the relaxation keeps the starting symmetry unless such an order lowers it. All this is at 0 K, for perfectly ordered crystals, without zero-point energy, spin–orbit coupling, a Hubbard U or long-range dispersion forces. Here r²SCAN relaxes each crystal first and searches its magnetic orders. B3LYP then relaxes it again on a coarser k-mesh, and its energy is corrected to the usual mesh by the change that r²SCAN shows between the two. In HSE06, where we tested it, that leaves an error of about 2 meV per atom in an insulator, and up to 20 in a metal. Where both functionals give a crystal no moments and a gap of over 0.15 eV, and r²SCAN shows that the coarser mesh displaces its structure, that is corrected in the same way."}, "structure": {"origin_choice": 2, "cell": {"a": 11.592, "c": 13.561}, "sites": [["Sr", "16f", 0.2397, 0.0113, 0.3248], ["Mg", "16f", 0.0048, 0.3913, 0.8203], ["Mg", "16f", 0.0228, 0.4104, 0.5598], ["Mg", "16f", 0.0263, 0.4043, 0.0621], ["Si", "16f", 0.0353, 0.4269, 0.3069], ["N", "16f", 0.0448, 0.0955, 0.4172], ["N", "16f", 0.0529, 0.0777, 0.2003], ["N", "16f", 0.079, 0.0746, 0.6852], ["N", "16f", 0.0931, 0.0874, 0.9481]], "relaxed_in": "B3LYP", "starting_structure": "a measured one from the Crystallography Open Database", "before_relaxation": {"space_group": "I4_1/a", "origin_choice": 2, "cell": {"a": 11.495, "c": 13.512}, "sites": [["Sr", "16f", 0.2409, 0.0068, 0.3196], ["Mg", "16f", 0.0063, 0.3931, 0.8193], ["Mg", "16f", 0.0213, 0.4104, 0.5607], ["Mg", "16f", 0.0249, 0.4056, 0.0623], ["Si", "16f", 0.0331, 0.4247, 0.3075], ["N", "16f", 0.0473, 0.0947, 0.4196], ["N", "16f", 0.0554, 0.0783, 0.1985], ["N", "16f", 0.0786, 0.0765, 0.6862], ["N", "16f", 0.0904, 0.0852, 0.9469]]}}, "values": {"volume_Å3_per_atom": 12.65, "density_g_per_cm3": 3.57, "formation_energy_eV_per_atom": -1.125, "band_gap_eV": 4.24, "least_direct_gap_eV": 4.58, "magnetic_order": "none"}, "measured": ["Measured at an unlisted temperature: a = 11.495 Å and c = 13.512 Å (Schmiechen et al., Chemistry of Materials, 2014; COD 4001936). The relaxed volume is 2.1% larger. In the measured cell, the relaxed fractional coordinates put every atom within 0.09 Å of its measured place."], "notes_on_the_results": {"notes": ["Relaxed SrMg₃SiN₄: space group I4_1/a, 72 atoms in the primitive cell, 12.65 Å³ per atom, 3.57 g/cm³", "Neighbours: Sr has 8 N (7 at 2.66 to 3.00 and 1 at 3.44 Å), 8 Mg at 3.18 to 3.51 Å, 3 Si (1 at 3.22, 1 at 3.24 and 1 at 3.28 Å) and 2 Sr at 3.40 Å [3 more N at 3.73 to 3.83 Å]. Mg1 has 5 N (4 at 2.07 to 2.25 and 1 at 2.84 Å) and 1 Si at 2.76 Å. Mg2 has 4 N at 2.01 to 2.18 Å [MgN₄, with angles of 82 to 123°]. Mg3 has 4 N at 2.07 to 2.26 Å [MgN₄, with angles of 96 to 121°]. Si has 4 N (2 at 1.77, 1 at 1.78 and 1 at 1.79 Å) [SiN₄ tetrahedron, angles 104 to 116°]. N1 has 1 Si at 1.78 Å, 4 Mg (3 at 2.07 to 2.18 and 1 at 2.84 Å) and 2 Sr at 2.76 and 3.44 Å. N2, N3 and N4 have 1 Si at 1.77 to 1.79 Å, 3 Mg at 2.01 to 2.26 Å and 2 Sr at 2.66 to 3.00 Å. The shortest Mg–Mg distance is 2.69 Å and Mg–Si 2.70 Å.", "Formation energy: −1.125 eV per atom, from fcc Sr (space group Fm-3m), hcp Mg (space group P6_3/mmc), Si (space group Fd-3m) and N₂ molecules.", "Magnetism: no moments.", "r²SCAN had relaxed the crystal to 12.48 Å³ per atom.", "Band gap (B3LYP): 4.24 eV, indirect, from a point near k = (0, 0, 0.83) to Γ. The least direct gap is 4.58 eV, at Γ. On this structure r²SCAN's gap is 3.09 eV, and its least direct gap is 3.42 eV. Here k is in the reciprocal axes of the conventional cell."]}, "run_times": {"this_calculation": ["The learned potential PET-MAD, first guess at the structure, which DFT may not use (72 atoms): 14 s on 4 vCPUs (AMD EPYC).", "r²SCAN single point, 2 runs (72 atoms): 43 s (4 k-points) and 64 s (16 k-points, spin-polarised) on 4 vCPUs (Intel Xeon).", "r²SCAN single point, 2 runs (72 atoms, 4×4×4 k-mesh): 27 to 40 s each on 16 vCPUs.", "r²SCAN relaxation (72 atoms, 16 k-points, 5 steps): 4 s on one H100 GPU.", "B3LYP relaxation (72 atoms, 4 k-points, 5 steps): 95 s on 16 vCPUs (AMD EPYC).", "r²SCAN single point with band energies, 3 runs (72 atoms, 16 k-points): from 16 s (bands at 6 k-points) to 42 s (bands at 14 k-points) on 16 vCPUs, summing to 82 s.", "B3LYP single point with band energies (72 atoms, 2×2×2 k-mesh, bands at 1 k-point): 39 s on 32 vCPUs (AMD EPYC).", "Together these used 94 vCPU-minutes and 4 s of an H100."]}}